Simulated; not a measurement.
{"formula": "WMo3Se8", "space_group": "P-6m2", "property": "lattice thermal conductivity", "of": {"temperature_K": 300}, "method": {"name": "the phonons' Boltzmann equation with three-phonon, four-phonon and isotope scattering, and wave-like tunnelling between branches, on forces from r²SCAN+rVV10", "program": "The DFT code, phono3py 4.13 and FourPhonon 1.3, with our own scripts for the force constants", "known_error": "In our test of r²SCAN+rVV10 near 300 K on 14 crystals of layers or chains, and none of molecules, it was typically a factor of 1.4 from the measured value, and mostly too high."}, "notes": ["The conductivity is the ordered model's. Scattering by disorder is left out, so the disordered alloy's may be several times lower, above all where it mixes unlike masses.", "The conductivity is a mean over directions, for the perfect lattice as it is at 0 K, whether or not that survives to this temperature.", "The force constants were fitted to the forces in 90 randomly displaced supercells, with Born charges found by perturbation theory with r²SCAN.", "Across weak bonds the value is the least sure: in three layered crystals, other random supercells moved it by 11 to 24%, and the ratio of the best direction to the worst by up to 37%.", "The strongest bonds set the cubic forces' share, which says little of a loosely held atom.", "The carriers' medians are weighted by the heat that each mode carries, and that of the free path needn't be the product of the other two. These medians follow whichever modes still carry the heat, so more scattering can raise them.", "The carriers' speed along a direction is only its part that way, and the figures that name no direction are of the mean.", "Branches are counted from the lowest at each wavevector.", "The phonons' mesh has 675 wavevectors, and a listed mode's share of the heat is that of all its equivalent wavevectors together. The modes nearest Γ also stand for the longer waves that the mesh misses, so their shares, and those of the lowest frequencies, depend on the mesh.", "The grains' walls are taken to scatter every phonon.", "Wavevectors q are in the reciprocal axes of the conventional cell.", "The values leave out spin–orbit coupling."], "caution": "Some of these results are doubtful; see the notes after them.", "structure": {"cell": {"a": 3.304, "c": 26.215}, "sites": [["W", "1a", 0, 0, 0], ["Mo", "1b", 0, 0, 0.5], ["Mo", "2h", "1/3", "2/3", 0.2502], ["Se", "2g", 0, 0, 0.187], ["Se", "2g", 0, 0, 0.3135], ["Se", "2h", "1/3", "2/3", 0.0635], ["Se", "2h", "1/3", "2/3", 0.4368]], "relaxed_in": "r²SCAN+rVV10", "starting_structure": "an ordered model of a disordered alloy, made by putting other elements into a structure from the Materials Project or the Crystallography Open Database and relaxing it with the learned potential PET-OMat"}, "values": {"conductivity_W_per_m_K": 34, "conductivity_by_axis_W_per_m_K": {"a": 50, "b": 50, "c": 1.5}, "isotopically_pure_conductivity_W_per_m_K": 37, "conductivity_in_100_nm_grains_W_per_m_K": 15, "lattice_thermal_diffusivity_mm2_per_s": 18, "isochoric_heat_capacity_MJ_per_m3_K": 1.84, "heat_carriers": {"median_free_path_nm": 130, "median_speed_km_per_s": 2.7, "median_lifetime_ps": 38, "percent_of_heat_capacity_that_carries_half_the_heat": 3.6}, "heat_carriers_along_the_best_direction": {"median_speed_km_per_s": 2.4, "median_lifetime_ps": 36, "percent_of_heat_capacity_that_carries_half_the_heat": 2.1}, "heat_carriers_along_the_worst_direction": {"median_speed_km_per_s": 1.4, "median_lifetime_ps": 150, "percent_of_heat_capacity_that_carries_half_the_heat": 0.04}, "frequency_below_which_heat_is_carried_cm-1": {"50%": 69, "90%": 121}, "percent_of_heat_by_frequency_cm-1": {"0 to 40": 19, "40 to 60": 23, "60 to 80": 20, "80 to 100": 16, "100 to 120": 12, "120 to 140": 7, "over 140": 4}, "percent_of_heat_by_branch": {"1": 10, "2": 9, "3": 8, "4": 7, "5": 7, "6": 7, "7 to 36": 52}, "modes_that_carry_the_most_heat": [{"branch": 10, "at": "q = (1/15, 0, 1/3)", "equivalent_wavevectors": 12, "frequency_cm-1": 42, "speed_km_per_s": 4.8, "lifetime_ps": 130, "percent_of_heat": 3.2}, {"branch": 8, "at": "q = (1/15, 0, 1/3)", "equivalent_wavevectors": 12, "frequency_cm-1": 38, "speed_km_per_s": 3.6, "lifetime_ps": 96, "percent_of_heat": 2.4}, {"branch": 8, "at": "q = (1/15, 0, 0)", "equivalent_wavevectors": 6, "frequency_cm-1": 38, "speed_km_per_s": 4.4, "lifetime_ps": 110, "percent_of_heat": 2.3}, {"branch": 12, "at": "q = (1/15, 0, 1/3)", "equivalent_wavevectors": 12, "frequency_cm-1": 47, "speed_km_per_s": 4.3, "lifetime_ps": 80, "percent_of_heat": 1.9}, {"branch": 11, "at": "q = (1/15, 0, 1/3)", "equivalent_wavevectors": 12, "frequency_cm-1": 45, "speed_km_per_s": 4.0, "lifetime_ps": 75, "percent_of_heat": 1.6}, {"branch": 3, "at": "q = (1/15, 0, 1/3)", "equivalent_wavevectors": 12, "frequency_cm-1": 25, "speed_km_per_s": 2.9, "lifetime_ps": 120, "percent_of_heat": 1.6}, {"branch": 9, "at": "q = (2/15, 1/15, 1/3)", "equivalent_wavevectors": 24, "frequency_cm-1": 87, "speed_km_per_s": 3.2, "lifetime_ps": 53, "percent_of_heat": 1.5}, {"branch": 9, "at": "q = (2/15, 0, 1/3)", "equivalent_wavevectors": 12, "frequency_cm-1": 70, "speed_km_per_s": 3.9, "lifetime_ps": 77, "percent_of_heat": 1.4}], "heat_capacity_weighted_anharmonic_linewidth_percent_of_frequency": 0.27, "cubic_forces_at_classical_thermal_displacements_percent_of_harmonic": 12, "four_phonon_percent_of_heat_carrying_phonons_scattering": 2, "tunnelling_percent_of_conductivity": 0}, "ground_state": {"method": "r²SCAN+rVV10", "program": "dft", "energy_above_hull_meV_per_atom": 0, "magnetic_order": "none"}, "notes_on_the_results": {"notes": ["The conductivity would be 2% higher without four-phonon scattering, and 17% lower in the relaxation-time approximation.", "Our own correction for the longest sound waves, which phono3py's mesh samples poorly, gives 5% of the conductivity.", "In its harmonic spectrum, by frozen waves, a mode at Γ or on the zone's boundary is too soft, beside the calculation's noise, to be sure of its frequency or that it's real.", "The remaining notes are on the crystal's structure and ground state.", "At its size, the gap in r²SCAN+rVV10 is typically 20 to 40% too narrow, by our tests, and can be under half the real one."]}, "run_times": {"this_property": ["Drawing of randomly displaced supercells: 1 s on 4 vCPUs (Intel Xeon).", "r²SCAN+rVV10 single point, 94 runs: from 10 s (36 atoms, 9 k-points) to 35 s (60 atoms, 10 k-points) on 16 vCPUs (AMD EPYC), summing to 33 min.", "r²SCAN DFPT permittivity and Born charges with their ground state (12 atoms, 200 k-points, 200-point k-mesh for the density and further k-points of its own for the field's response): 38 s on 16 vCPUs (AMD EPYC).", "phono3py and FourPhonon, phonon Boltzmann transport with three-phonon scattering and randomly sampled four-phonon processes, after a fit of force constants to given forces (12 atoms, 675 three-phonon q-points): 2.9 min on 16 vCPUs (Intel Xeon).", "Together these used 9.7 vCPU-hours."]}}